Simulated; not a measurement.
{"film": "amorphous Zr₂Al₂O₇", "guest": "Ru", "charge": "0", "method": "Plane-wave PAW DFT in our DFT code, at Γ, in fixed periodic cells with one added atom of the guest. Many starts were proposed by a learned potential, and r²SCAN found every structure here, with a cutoff of 330 eV, coarse grids and a held total spin. Energies are single points at those structures, with a free spin and the program's search for lower electronic states, in r²SCAN, r²SCAN+rVV10 and PBEsol at 570 eV, and in HSE06 and DD-PBE0 at 510 eV. (The cutoffs are smooth, and the program's warnings quote their upper ends, 10% higher.) Another method may prefer another site, spin or path than r²SCAN's. DD-PBE0 is PBE0 with 1/ε∞ of exact exchange, here 0.26. A full shell with a wide gap was tested for a magnetic state only in r²SCAN. There is no spin–orbit coupling, and no thermal or zero-point term. A cell's highest filled and lowest empty Kohn–Sham levels are given where they lie at the guest, shifted for its images, which can put them outside the gap.", "cells": "The film is modelled by 6 periodic cells, with no surface, which were chosen from 8 for a low energy and a wide gap. First the learned potential PET-MAD-S 1.6 quenched them from the melt at a median rate of about 60 K/ps, with springs to keep hot anions from pairing. r²SCAN, in an earlier build of our DFT code, then aged each by keeping whichever of over 100 local disturbances lowered it, and r²SCAN+rVV10 relaxed it to zero stress. This record uses 2 of them.", "check_against_measurements": "This film and charge haven't been checked. In the method's main check, which it missed, singly charged ions' barriers in SiO₂ and As₂Se₃ were about a quarter too low. Six looser comparisons were from 56% too low to 31% too high, and four disputed or doubtful measurements were missed by factors of 2 to 9.", "known_errors": "Cells' barriers scatter by a median 21% of their mean. A missed chain leaves a barrier too high, and a missed site too low. Searched twice as hard from another seed, 11 barriers under 2.8 eV moved by a mean of 7% (37% at worst). Higher ones are usually too high: 11 moved by a mean of 12% (39% at worst), mostly downwards. The RPA, at r²SCAN's structures, differed from 113 full shells' barriers by a mean of 4%, and VASP's r²SCAN from 14 barriers by 1%. In cells four times as large, 9 barriers at charge +1 moved by a mean of 1.4%, and 3 other saddles weren't found again. Real films have rarer and deeper traps, and other defects, than a few small cells do.", "film_alone": {"atoms_in_a_cell": {"Al": 20, "O": 70, "Zr": 20}, "density_g_per_cm3": 4.74, "r²SCAN_permittivity_at_Γ_as_a_median_of_three_cells": {"static": 15.85, "optical": 3.91}, "gap_at_Γ_eV": {"r²SCAN": 4.27, "r²SCAN+rVV10": 4.26, "PBEsol": 3.74, "HSE06": 5.4, "DD-PBE0": 6.26}}, "definitions": "A cell's barrier is the highest top on the lowest chain of hops found that takes the guest from its lowest site to a site at least 10 Å away, and counts from the lowest site. The search, in r²SCAN, pulled the guest from the low sites in many directions, ran elastic bands between some of them, converged the saddles that mattered, and relaxed to both sides of each. The other methods were run only at the first site and r²SCAN's one or two highest tops, so they can miss their own highest. It's that atom's own barrier, with no field and no other defect. The charge is the whole cell's, and the barrier has no correction for its images. The film's strain energy is that of its atoms as they stand, with the guest taken away, over the untouched film. Its lasting change compares the last site with the first, each emptied and relaxed. Two of the film's atoms count as bonded up to 0.33 Å over their covalent radii's sum, unless both are Si, Ge, B or P and they share two or more N, O or C neighbours. A bond is listed as broken or made only if their distance also changes by over 0.5 Å, and a metal's contacts with metals, Si or Ge aren't listed.", "this_charge's_mean_energy_over_the_stablest_at_mid-gap_eV": {"r²SCAN": 0.87, "HSE06": 1.37}, "mean_barrier_eV": {"r²SCAN": 2.69, "r²SCAN+rVV10": 2.71, "PBEsol": 2.71, "HSE06": 2.6, "DD-PBE0": 2.59}, "methods_spread_percent_of_r²SCAN's": 4, "methods_agree_on_the_cells'_order": false, "rates": {"about": "log₁₀ of the rate a second of such a move, from each method's mean barrier, with an assumed prefactor of 10¹³ a second, no field, and the film and the charge unchanged. An error of 0.2 eV is 1.5 powers of ten at 400 °C.", "100 °C": {"r²SCAN": -23.3, "r²SCAN+rVV10": -23.6, "PBEsol": -23.6, "HSE06": -22.1, "DD-PBE0": -22.0, "r²SCAN's_slowest_and_fastest_cells": [-23.9, -22.8]}, "400 °C": {"r²SCAN": -7.1, "r²SCAN+rVV10": -7.3, "PBEsol": -7.3, "HSE06": -6.5, "DD-PBE0": -6.4, "r²SCAN's_slowest_and_fastest_cells": [-7.5, -6.9]}}, "by_cell": {"cell 1": {"search": "9 paths that a learned potential proposed, 247 pulls and 16 bands met 155 sites and 46 converged saddles, in 10,526 force calls, of which the last 4,169 gained little or nothing.", "barrier_eV": {"r²SCAN": 2.73, "r²SCAN+rVV10": 2.76, "PBEsol": 2.55, "HSE06": 2.52, "DD-PBE0": 2.52}, "r²SCAN": {"lowest_site": {"film's_bonds_changed": {"broken": {"Zr–O": 1}, "made": {"Zr–O": 1}}, "neighbours_Å": "O 2.05, O 2.09, O 2.10, O 2.15, Zr 2.54, Zr 2.80", "guest's_Bader_charge_e": 0.25, "cell's_moment_μB": 0, "highest_filled_level": {"over_the_film's_valence_edge_eV": 2.14, "share_on_the_guest": 0.73}, "film's_strain_energy_eV": 1.4, "atoms_within_3.6_Å_of_the_guest_xyz": "O 0.17 0.71 -1.92; O 0.30 -0.36 2.04; O -1.71 1.06 0.62; O 1.68 -1.31 -0.32; Zr -1.87 0.94 -1.44; Al 1.43 -1.65 1.42; Al 0.83 1.46 2.13; O 2.38 1.30 -0.49; Zr -1.56 -1.74 1.55; O 0.39 2.75 0.99; Zr 0.85 2.61 -1.16; O 0.28 -2.90 1.50; O -0.65 -3.08 -1.24; O -1.24 2.92 -1.18; O 0.34 -1.62 -2.98; Al 1.14 -2.80 -1.77; O -3.22 -1.37 0.25"}, "highest_top": {"distance_from_the_lowest_site_Å": 8.7, "film's_bonds_changed_since_then": {"broken": {"Zr–O": 1}, "made": {"Zr–O": 1}}, "neighbours_Å": "O 2.05, O 2.12, O 2.18, O 2.27, Al 2.30, O 2.36, Al 2.41, Zr 2.67", "guest's_Bader_charge_e": -0.01, "cell's_moment_μB": 0, "highest_filled_level": {"over_the_film's_valence_edge_eV": 2.42, "share_on_the_guest": 0.61}, "lowest_empty_level": {"over_the_film's_valence_edge_eV": 3.84, "share_on_the_guest": 0.52}, "film's_strain_energy_eV": 1.73, "atoms_within_3.6_Å_of_the_guest_xyz": "O -1.68 1.06 -0.49; O 1.84 -0.99 -0.39; O -1.71 -1.10 0.77; O 1.51 1.65 0.37; Al -1.55 0.87 1.46; O 0.74 0.68 -2.14; Al 0.67 -1.26 -1.94; Zr -0.07 2.48 -0.96; Al 1.42 -2.37 0.70; O 0.17 -2.75 -0.93; O -0.90 2.62 1.13; Al 2.91 0.57 -0.41; O -0.34 0.67 3.02; O -1.03 -1.29 -2.66; Zr -2.02 -2.26 -1.02; Zr 0.86 2.22 2.38; O 0.18 -2.95 1.94; O 2.21 -1.60 2.31"}, "hops": [{"top_eV": 2.42, "top_is": "the highest point of a pull or a band, as no saddle converged", "neighbours_at_the_top_Å": "O 1.95, O 2.05, O 2.07, Al 2.30, O 2.47", "next_site_eV": 0.62, "neighbours_there_Å": "O 2.01, O 2.06, O 2.24, O 2.28, Zr 2.50", "guest_moves_Å": 1.7, "film's_largest_move_Å": 1.5, "lesser_sites_passed": 5}, {"top_eV": 2.32, "neighbours_at_the_top_Å": "O 2.00, O 2.02, O 2.11, Zr 2.36", "next_site_eV": 0.82, "neighbours_there_Å": "O 2.05, O 2.09, O 2.11, O 2.14, Zr 2.48, Zr 2.54", "guest_moves_Å": 3.6, "film's_largest_move_Å": 1.6, "lesser_sites_passed": 5}, {"top_eV": 2.48, "top_is": "a site with next to no barrier beside it", "neighbours_at_the_top_Å": "O 2.02, O 2.03, O 2.19, O 2.44, Al 2.44, Zr 2.48, Zr 2.48", "next_site_eV": 0.49, "neighbours_there_Å": "O 2.07, O 2.09, O 2.13, O 2.14, O 2.45, Zr 2.62, Zr 2.71", "guest_moves_Å": 3.1, "film's_largest_move_Å": 0.7, "lesser_sites_passed": 2}, {"top_eV": 1.96, "neighbours_at_the_top_Å": "O 2.03, O 2.28, Zr 2.52, O 2.54, Zr 2.63, Zr 2.64, O 2.66", "next_site_eV": 1.3, "neighbours_there_Å": "O 2.02, O 2.06, O 2.08, O 2.24, Zr 2.53", "guest_moves_Å": 3.9, "film's_largest_move_Å": 0.7, "lesser_sites_passed": 4}, {"top_eV": 2.73, "neighbours_at_the_top_Å": "O 2.05, O 2.12, O 2.18, O 2.27, Al 2.30, O 2.36, Al 2.41, Zr 2.67", "next_site_eV": 1.22, "neighbours_there_Å": "O 2.06, O 2.12, O 2.20, O 2.22, Al 2.42, Al 2.54, Zr 2.70", "guest_moves_Å": 3.5, "film's_largest_move_Å": 0.9, "lesser_sites_passed": 8}, {"top_eV": 2.26, "neighbours_at_the_top_Å": "O 2.12, O 2.12, O 2.18, O 2.24, Al 2.44, Zr 2.59, Zr 2.62, Al 3.03", "next_site_eV": 2.0, "neighbours_there_Å": "O 2.07, O 2.09, O 2.10, O 2.14, Al 2.45, Al 2.46, Zr 2.61, Zr 2.67", "guest_moves_Å": 1.0, "film's_largest_move_Å": 0.9, "lesser_sites_passed": 1}], "film's_bonds_changed_at_the_end": {"broken": {"Al–O": 4, "Zr–O": 1}, "made": {"Al–O": 4, "Zr–O": 1}}, "lasting_change_in_the_film_eV": 0.33}}, "cell 2": {"search": "11 paths that a learned potential proposed, 313 pulls and 21 bands met 168 sites and 53 converged saddles, in 12,046 force calls, of which the last 4,003 gained little or nothing.", "barrier_eV": {"r²SCAN": 2.65, "r²SCAN+rVV10": 2.66, "PBEsol": 2.86, "HSE06": 2.68, "DD-PBE0": 2.66}, "r²SCAN": {"lowest_site": {"film's_bonds_changed": {"broken": {"Al–O": 1, "Zr–O": 1}}, "neighbours_Å": "O 2.06, O 2.08, O 2.08, O 2.13, Zr 2.62, O 2.68, Zr 2.68, Zr 2.74", "guest's_Bader_charge_e": 0.27, "cell's_moment_μB": 0, "highest_filled_level": {"over_the_film's_valence_edge_eV": 2.16, "share_on_the_guest": 0.68}, "film's_strain_energy_eV": 1.73, "atoms_within_3.6_Å_of_the_guest_xyz": "O 1.08 -0.37 1.72; O -1.72 0.11 1.15; O 1.70 -0.65 -1.02; O -0.85 0.26 -1.94; Zr 1.31 1.65 1.56; Al 0.80 -0.30 -2.48; O 0.29 -2.61 0.52; Zr -1.74 -1.98 0.49; Zr -1.01 2.26 -1.18; Al 1.84 -2.03 0.01; O 0.47 3.04 0.12; O -1.53 -2.27 -1.66; O -0.32 2.00 2.70; Al -2.37 -0.76 -2.39; O -3.27 -0.78 -0.81; Al -3.45 0.51 0.53; Al -1.91 0.98 2.83"}, "highest_top": {"distance_from_the_lowest_site_Å": 6.3, "film's_bonds_changed_since_then": {"broken": {"Al–O": 1, "Zr–O": 1}, "made": {"Zr–O": 2}}, "neighbours_Å": "O 2.07, O 2.32, Zr 2.35, O 2.42, O 2.48, O 2.53, Al 2.56, O 2.67", "guest's_Bader_charge_e": 0.3, "cell's_moment_μB": 0.0, "guest's_Hirshfeld_moment_μB": 0.05, "highest_filled_level": {"over_the_film's_valence_edge_eV": 1.71, "share_on_the_guest": 0.6}, "lowest_empty_level": {"over_the_film's_valence_edge_eV": 3.13, "share_on_the_guest": 0.61}, "film's_strain_energy_eV": 2.02, "atoms_within_3.6_Å_of_the_guest_xyz": "O 0.85 -1.85 -0.37; O -1.09 1.98 0.55; Zr 1.08 -0.32 2.07; O 0.01 1.62 -1.80; O 2.26 0.69 -0.75; O -0.95 0.20 2.33; Al -2.23 0.60 1.10; Al 2.09 -1.00 -1.29; O -1.60 -1.31 -1.70; Zr -0.65 0.03 -2.93; O -2.60 -1.16 1.03; Al 0.21 2.68 1.58; O 1.74 1.76 1.89; O -3.07 0.80 -0.55; O 1.21 -1.08 -2.90; O 0.88 -2.39 2.31; Al 0.94 -3.29 0.76"}, "hops": [{"top_eV": 2.32, "neighbours_at_the_top_Å": "O 2.06, O 2.08, O 2.14, Zr 2.41, O 2.41, O 2.46, Zr 2.49", "next_site_eV": 0.86, "neighbours_there_Å": "O 2.06, O 2.12, O 2.16, O 2.27, Zr 2.57, O 2.64, O 2.71", "guest_moves_Å": 2.9, "film's_largest_move_Å": 0.6, "lesser_sites_passed": 1}, {"top_eV": 2.48, "neighbours_at_the_top_Å": "O 2.07, O 2.10, Al 2.44, O 2.44, O 2.59, O 2.62, Zr 2.63, Zr 2.63, O 2.67", "next_site_eV": 1.86, "neighbours_there_Å": "O 2.08, O 2.10, O 2.16, O 2.20, Al 2.33, Zr 2.53, Al 2.54", "guest_moves_Å": 3.9, "film's_largest_move_Å": 0.6, "lesser_sites_passed": 8}, {"top_eV": 2.65, "neighbours_at_the_top_Å": "O 2.07, O 2.32, Zr 2.35, O 2.42, O 2.48, O 2.53, Al 2.56, O 2.67", "next_site_eV": 0.73, "neighbours_there_Å": "O 2.05, O 2.07, O 2.07, O 2.30, O 2.64", "guest_moves_Å": 1.5, "film's_largest_move_Å": 1.3, "lesser_sites_passed": 3}, {"top_eV": 2.26, "top_is": "the highest point of a pull or a band, as no saddle converged", "neighbours_at_the_top_Å": "O 2.03, O 2.08, O 2.10, O 2.22, Zr 2.51", "next_site_eV": 0.92, "neighbours_there_Å": "O 1.97, O 2.03, O 2.06, O 2.40, Zr 2.59", "guest_moves_Å": 1.4, "film's_largest_move_Å": 1.7, "lesser_sites_passed": 3}, {"top_eV": 1.62, "neighbours_at_the_top_Å": "O 2.01, O 2.06, O 2.08, Zr 2.36, O 2.62", "next_site_eV": 0.45, "neighbours_there_Å": "O 2.05, O 2.09, O 2.10, O 2.15, Zr 2.49, Zr 2.71", "guest_moves_Å": 1.5, "film's_largest_move_Å": 0.7, "lesser_sites_passed": 2}, {"top_eV": 1.45, "neighbours_at_the_top_Å": "O 2.10, O 2.19, O 2.25, Zr 2.27, O 2.60, O 2.68", "next_site_eV": 1.16, "neighbours_there_Å": "O 2.06, O 2.11, O 2.14, O 2.21, Zr 2.30, O 2.59", "guest_moves_Å": 1.8, "film's_largest_move_Å": 0.9, "lesser_sites_passed": 1}], "film's_bonds_changed_at_the_end": {"broken": {"Al–O": 1, "Zr–O": 2}, "made": {"Al–O": 2, "Zr–O": 1}}, "lasting_change_in_the_film_eV": 0.11}}}, "run_times": ["further relaxations at one charge, in r²SCAN at the searches' cutoff, in our DFT code, 2 runs (111 atoms): 823 to 955 s each on 16 vCPUs (AMD EPYC, Intel Xeon).", "a stretch of the search for hops, in r²SCAN at the searches' cutoff, in our DFT code, 3 runs (111 atoms): 4,157 to 7,544 s each on 16 vCPUs (Intel Xeon, Intel Xeon 6975P-C).", "searches for saddles and their ends with a learned potential, and not DFT, 4 runs (111 atoms): 552 to 911 s each on one shared H100.", "saddles from proposed paths, in r²SCAN at the searches' cutoff, in our DFT code, 2 runs (111 atoms): 4,122 to 5,132 s each on 16 vCPUs (Intel Xeon).", "a stretch of the search for hops, in r²SCAN at the searches' cutoff, in our DFT code, 2 runs (111 atoms): 380 to 824 s each on one H100.", "single points in r²SCAN, with the search for lower states, in our DFT code, 8 runs (110 to 111 atoms): 111 to 1,751 s each on 8 vCPUs (AMD EPYC, Intel Xeon).", "single points in r²SCAN, then r²SCAN+rVV10, then PBEsol, with the search for lower states, in our DFT code, 5 runs (111 atoms): 222 to 637 s each on 8 vCPUs (AMD EPYC, Intel Xeon).", "single points in HSE06, then DD-PBE0, with the search for lower states, in our DFT code, 5 runs (111 atoms): 35 to 74 s each on one H100.", "relaxations of the film with the guest taken out, in r²SCAN at the searches' cutoff, in our DFT code, 2 runs (110 atoms): 176 to 180 s each on 4 vCPUs (AMD EPYC).", "bands that could complete a lower chain, in r²SCAN at the searches' cutoff, in our DFT code (111 atoms): 57 s on one H100."]}